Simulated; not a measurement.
{"formula": "Ca2Fe3Sb(PO4)6", "space_group": "R3", "property": "magnetic ground state among collinear orders", "method": {"name": "r²SCAN+U (U = 2.5 eV on Fe)", "program": "dft", "known_error": "On oxides and halides with a U in our tests, it told rightly whether a magnet has a net moment or is an antiferromagnet in 158 of 184, missed measured ordered moments by 0.3 μB on average, and gave an order to 10 of 11 that really have none. Its competing phases and elements may have used one too. Put on one zero, their energies agreed within 0.13 meV per atom in nine of ten, but about one magnetic run in fifty ended in another state."}, "notes": ["The moments are spins alone, and a site's is that within a sphere whose radius is about 0.4 of its atom's shortest bond.", "A label such as Fe1 counts that element's sites, in the structure's order.", "The values with spin–orbit coupling rest on a further run, with no atom moved and the spins started along c. All the others leave it out.", "In our tests on oxides, the gap in r²SCAN with a U missed measured ones by 0.5 eV on average, and was about as often too wide as too narrow."], "caution": "Some of these results are doubtful; see the notes after them.", "structure": {"cell": {"a": 8.589, "c": 21.857}, "sites": [["Ca", "3a", 0, 0, -0.0007], ["Ca", "3a", 0, 0, 0.4941], ["Fe", "3a", 0, 0, 0.1422], ["Fe", "3a", 0, 0, 0.3468], ["Fe", "3a", 0, 0, 0.6404], ["Sb", "3a", 0, 0, 0.8478], ["P", "9b", 0.001, 0.2908, 0.2436], ["P", "9b", 0.0418, 0.6689, 0.4096], ["O", "9b", 0.0105, 0.2014, 0.1853], ["O", "9b", 0.0066, 0.8117, 0.6867], ["O", "9b", 0.0269, 0.1838, 0.9093], ["O", "9b", 0.0199, 0.8345, 0.4112], ["O", "9b", 0.15, 0.6889, 0.4701], ["O", "9b", 0.1466, 0.4598, 0.9686], ["O", "9b", 0.1603, 0.4825, 0.2442], ["O", "9b", 0.1701, 0.6957, 0.7455]], "relaxed_in": "r²SCAN+U (U = 2.5 eV on Fe)", "starting_structure": "a calculated one from the Materials Project"}, "values": {"magnetic_order": "ferrimagnetic", "kind_of_order_is_decided_in_this_method": true, "net_moment_μB_per_formula_unit": 5.0, "magnetisation_T": 0.13, "site_moments_μB": {"Fe1": -4.03, "Fe2": 4.07, "Fe3": 4.04, "O1": -0.07, "O2": 0.07, "O4": 0.06, "O6": 0.07, "O7": 0.05, "O8": -0.04}, "with_spin_orbit": {"sizes_of_spin_moments_μB": {"Fe": 4.04}, "net_spin_moment_μB_per_formula_unit": 5.0}, "without_it_on_the_same_k_points": {"sizes_of_spin_moments_μB": {"Fe": 4.05}, "net_spin_moment_μB_per_formula_unit": 5.0}, "list_of_orders": [{"order": "the ground state's order (spins opposed in all of the Fe1–Fe2 pairs at 4.47 Å and none of the Fe2–Fe3 pairs at 5.03 Å)", "energy_meV_per_magnetic_atom": -14.1}, {"order": "spins opposed in none of the Fe1–Fe2 pairs at 4.47 Å and all of the Fe2–Fe3 pairs at 5.03 Å", "energy_meV_per_magnetic_atom": -12.7}, {"order": "spins opposed in all of the Fe1–Fe2 pairs at 4.47 Å and 1/3 of the Fe2–Fe3 pairs at 5.03 Å", "energy_meV_per_magnetic_atom": -10.3}, {"order": "parallel spins", "energy_meV_per_magnetic_atom": 0}]}, "ground_state": {"method": "r²SCAN+U", "program": "dft", "energy_above_hull_meV_per_atom": 9}, "notes_on_the_results": {"notes": ["By their coarse meshes of k-points, the list's energies can be several meV off.", "Spins are opposed in all of the Fe1–Fe2 pairs at 4.47 Å and in none of the Fe2–Fe3 pairs at 5.03 Å.", "This is the lowest state found from 17 collinear starts. The list's distances and energies, per Fe, are from rougher runs with fewer k-points, on the structure relaxed from parallel spins. With the full k-points, and relaxed only where that promised a gain, this state lies 14.1 meV per Fe below parallel spins. Relaxing this order promised next to no gain, so its structure is the one to which the parallel start relaxed. The list leaves out further states, from −8.8 up."]}}